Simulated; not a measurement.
{"formula": "Cs2NaGdBr6", "space_group": "Fm-3m", "property": "refractive index and optical absorption", "method": {"name": "r²SCAN+rVV10 by independent particles, moved to HSE06's gap, without excitons, local fields, phonons or spin–orbit coupling", "program": "dft", "known_error": "We have no test on magnets, and in our tests on 54 other crystals with direct gaps over 1.2 eV, it missed the refractive index measured below the gap by 3% on average."}, "notes": ["In a magnet one shift for all transitions is crude, and those within an ion's own shell, which colour many such crystals, are missing. r²SCAN+rVV10 misplaces the f levels of Gd, so the transitions from or to them are unreliable.", "The onsets rest on HSE06's gap, which is too narrow in such halides, and leave out excitons, which lower a real edge and so take back part of that error. In our tests on five, that gap lay from 1.5 eV under the measured edge of absorption to 0.3 above it.", "The remaining notes are on the crystal's structure and ground state.", "The gap of a halide in r²SCAN+rVV10 is typically 25 to 35% too narrow, by our tests.", "r²SCAN+rVV10 can choose the wrong magnetic order, or give one to a crystal that really has none."], "caution": "The crystal's structure or ground state is in some doubt; see the notes after the results.", "structure": {"cell": {"a": 11.261}, "sites": [["Cs", "8c", 0.25, 0.25, 0.25], ["Na", "4a", 0, 0, 0], ["Gd", "4b", 0.5, 0.5, 0.5], ["Br", "24e", 0.2519, 0, 0]], "relaxed_in": "r²SCAN+rVV10", "starting_structure": "a calculated one from the Open Quantum Materials Database"}, "values": {"refractive_index_at_long_wavelengths": 1.71, "electronic_permittivity": 2.92, "refractive_index_at_589_nm": 1.74, "abbe_number": 41, "onset_of_direct_absorption_at_1_per_μm_eV": 5.33, "onset_above_band_gap_eV": 0.07, "onset_of_direct_absorption_at_10_per_μm_eV": 6.48, "direct_absorption_at_589_nm_per_μm": 0, "efficiency_of_an_ideal_solar_cell_0.5_μm_thick_by_direct_absorption_percent": 0.0}, "ground_state": {"method": "r²SCAN+rVV10", "program": "dft", "energy_above_hull_meV_per_atom": 0, "magnetic_order": "ferromagnetic", "kind_of_order_is_decided_in_this_method": false}, "notes_on_the_results": {"notes": ["Every transition is moved up by 1.66 eV, which makes the least direct gap 5.26 eV, as in HSE06. That is also its band gap.", "The transition across r²SCAN+rVV10's least direct gap, at Γ, is forbidden or nearly so: its Kane energy 2|p|²/m is under 0.01 eV. The first transition at that point whose mean Kane energy is 1 eV or more lies 1.08 eV higher.", "Up to 12 eV, the mean ε₂, smoothed by 0.1 eV, has 5 peaks, of which the lowest in energy and the most prominent are 0.29 at 5.6 eV, 2.3 at 6.7 eV, 3.1 at 7.6 eV and 4.6 at 9.2 eV.", "The remaining notes are on the crystal's structure and ground state.", "The magnetic order is undecided, since the lowest states are too close to rank with confidence. The spins lie 8.0 Å or more apart and hardly couple, so they would be paramagnetic at all but the lowest temperatures."]}, "run_times": {"this_property": ["HSE06 single point with band energies (10 atoms, 16 k-points, bands at 2 k-points, spin-polarised): 20 s on 16 vCPUs (Intel Xeon).", "r²SCAN+rVV10 single point with independent-particle optics (10 atoms, 128 k-points, 120 bands, k·p interpolation between the k-points, spin-polarised): 85 s on 4 vCPUs (AMD EPYC).", "r²SCAN+rVV10 single point with independent-particle optics (10 atoms, 128 k-points, 1 k-point for the optics, 41 empty bands, spin-polarised): 74 s on 4 vCPUs (AMD EPYC).", "Together these used 16 vCPU-minutes."]}}